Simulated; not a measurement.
{"formula": "OsP2", "space_group": "Pnnm", "property": "an insulator's quasiparticle gap, as photoemission measures it", "method": {"name": "G₀W₀, starting from the crystal as relaxed in r²SCAN", "program": "dft", "settings": {"start": "r²SCAN"}, "as_run": ["G₀W₀ from r²SCAN, by the DFT code, on the structure that r²SCAN relaxed in the DFT code, with the screening's full dependence on frequency and without spin–orbit coupling or phonons."], "by_quantity": ["band gap, least direct gap: G₀W₀ from r²SCAN"], "in_general": "One step of many-body perturbation theory corrects a starting functional's band edges for screened exchange and correlation. Excitons, phonons and spin–orbit coupling, which usually lower absorption edges, are left out. Started from r²SCAN it averaged 0.1 eV above 24 simple solids' measured gaps, and started from HSE06 0.3, scattering by 0.2. From r²SCAN, shallow filled d levels left gaps too narrow, by 1.4 eV in CuCl and 0.5 in ZnO, probably partly because our basis is incomplete. The DFT code calculates the quasiparticle levels. Our own scripts extrapolate them in plane waves and k-points, interpolate the corrections onto the crystal's denser bands, and for heavy atoms may estimate spin–orbit coupling from its effect in r²SCAN."}, "notes": ["G₀W₀ from r²SCAN, by the DFT code, on the structure that r²SCAN relaxed in the DFT code, with the screening's full dependence on frequency and without spin–orbit coupling or phonons."], "caution": "Some of these results are doubtful; see the notes after them.", "values": {"band_gap_by_G₀W₀_from_r²SCAN_in_eV": 1.18, "least_direct_gap_by_G₀W₀_from_r²SCAN_in_eV": 1.51, "excess_of_the_least_direct_gap_over_the_band_gap_by_G₀W₀_from_r²SCAN_in_eV": 0.33}, "structure": {"cell": {"a": 5.101, "b": 5.909, "c": 2.943}, "sites": [["Os", "2a", 0, 0, 0], ["P", "4g", 0.1633, 0.3729, 0]], "relaxed_in": "r²SCAN", "starting_structure": "a measured one from the Crystallography Open Database"}, "notes_on_the_results": {"notes": ["Band gap by G₀W₀: 1.18 eV, indirect, from a point near k = (0, 0.37, 0.19) to a point near k = (0, 0, 0.15). The least direct gap is 1.51 eV, at a point near k = (0, 0.23, 0.19). Here k is in the reciprocal axes of the conventional cell.", "In r²SCAN, G₀W₀'s two edge states lie 0.90 eV apart. With bare exact exchange in place of r²SCAN's exchange and correlation they would lie 5.9 eV apart, so screening takes back 4.7 eV. The quasiparticles' weights Z are 0.78 at the top and 0.78 at the bottom.", "Convergence: 128 k-points, with the screening and the empty bands cut off at 100 eV, give an unconverged 1.08 eV. Extrapolating the mesh, from 64 and 128 points, changes that by 0.00 eV. Extrapolating the basis, by runs with harder PAW files and cutoffs of up to 400 eV on a coarser mesh, and by a remainder that is fitted to higher cutoffs in small cells, changes it by +0.10 eV. An edge lies between the mesh's points, where the correction is interpolated. The numerical error is about ±0.08 eV, mostly from the basis.", "Spin–orbit coupling narrows r²SCAN's gap by 0.03 eV, and with its effect on each edge G₀W₀ would give about 1.14 eV."], "on_the_method": {"caveats": ["An edge lies between the mesh's points, where the correction is interpolated. The numerical error is about ±0.08 eV, mostly from the basis."], "uncertainty_of_the_calculation": {"band gap": "0.08 eV"}}}, "run_times": {"this_calculation": ["G₀W₀@r²SCAN quasiparticle energies with their ground state, 6 runs (6 atoms): from 7 s (6 k-points, 227 bands, 100 eV screening cutoff) to 58 s (6 k-points, 1,637 bands, 400 eV screening cutoff) on 4 vCPUs (Intel Xeon), summing to 2.5 min.", "r²SCAN single point with band energies, 2 runs (6 atoms, 270 k-points): 7 s (bands at 4 k-points) and 8 s (bands at 36 k-points) on 4 vCPUs (Intel Xeon).", "r²SCAN+SOC single point with band energies (6 atoms, 168 k-points, with a search for the band edges over many further k-points): 6 s on 16 vCPUs (AMD EPYC).", "Together these used 13 vCPU-minutes."]}}